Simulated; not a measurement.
{"formula": "AuCN", "space_group": "P6mm", "property": "effective masses", "method": {"name": "r²SCAN+rVV10 without spin–orbit coupling or phonons, as the bare bands' conductivity masses, averaged over each edge's carriers at 300 K", "program": "The DFT code and BoltzTraP2 26.3.1", "known_error": "In our tests against HSE06 with spin–orbit coupling, r²SCAN's mean masses were 8% off for the electrons of 12 semiconductors and 13% off for the holes of nine, which were mostly too light."}, "notes": ["A carrier's mass is the harmonic mean over directions.", "The distance to the next band is the least at one k-point, among the states within 0.1 eV of the edge.", "Spin–orbit coupling on its heavy atoms can change the masses markedly.", "The remaining notes are on the crystal's structure and ground state.", "With spin–orbit coupling a gap in r²SCAN+rVV10 is usually too narrow, so it needn't be nearer the real one than the gap without."], "caution": "Some of these results are doubtful; see the notes after them.", "values": {"electron_mass_mₑ": 0.2, "electron_masses_by_direction_mₑ": {"in the ab plane": 0.2, "along c": 0.21}, "electron_density_of_states_mass_mₑ": 0.49, "effective_density_of_conduction_states_at_300_K_per_cm3": 8.6e+18, "conduction_bottom_at": "L", "distance_to_the_next_conduction_band_eV": 3.76, "hole_mass_mₑ": 0.86, "hole_masses_by_direction_mₑ": {"in the ab plane": 0.67, "along c": 2.0}, "hole_density_of_states_mass_mₑ": 6.0, "effective_density_of_valence_states_at_300_K_per_cm3": 3.7e+20, "valence_top_at": "M", "distance_to_the_next_valence_band_eV": 1.78}, "structure": {"cell": {"a": 3.325, "c": 5.073}, "sites": [["Au", "1a", 0, 0, 0], ["C", "1a", 0, 0, 0.3804], ["N", "1a", 0, 0, 0.6082]], "relaxed_in": "r²SCAN+rVV10", "starting_structure": "a calculated one from the Materials Project"}, "ground_state": {"method": "r²SCAN+rVV10", "program": "dft", "energy_above_hull_meV_per_atom": 396, "magnetic_order": "none"}, "notes_on_the_results": {"notes": ["HSE06 puts the valence top at K, so the holes' masses may differ from these.", "The remaining notes are on the crystal's structure and ground state.", "At its size, the gap in r²SCAN+rVV10 is typically 20 to 40% too narrow, by our tests, and can be under half the real one."]}, "run_times": {"this_property": ["r²SCAN+rVV10 single point with band energies, 5 runs (3 atoms, 245 k-points): from 6 s (bands at 219 k-points) to 10 s (bands at 246 k-points) on 4 vCPUs (AMD EPYC), summing to 41 s.", "BoltzTraP2, band interpolation and Boltzmann transport (3 atoms, 2 bands, 525 irreducible k-points): 12 s on 4 vCPUs (AMD EPYC).", "Together these used 3.5 vCPU-minutes."]}}